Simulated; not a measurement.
{"formula": "LaAu3Si2", "space_group": "C2/m", "property": "Mössbauer parameters", "of": {"nucleus": "197Au"}, "method": {"name": "r²SCAN", "program": "dft", "known_error": "Those of linear gold(I) were 11 to 38% too small, and those of square-planar gold(III) up to 1.9 mm/s off, most of all where the measured one is near zero."}, "notes": ["Spin–orbit coupling is left out, which can move the gradients at and beside Au. In our tests it moved some heavy elements' by next to nothing, and Bi's in Bi₂Se₃ by over half.", "Where the asymmetry is near 1, the signs and Vzz's axis say little.", "The line was fitted to shifts from −1.47 to +2.45 mm/s, so one outside that range may be further off."], "values": {"sites": {"Au1": {"isomer_shift_mm_per_s": null, "quadrupole_splitting_mm_per_s": 1.3, "Vzz_1e21_V_per_m2": 11.2, "asymmetry": 0.75, "Vzz_axis": "at 79° to its shortest bond (to Si)"}, "Au2": {"isomer_shift_mm_per_s": null, "quadrupole_splitting_mm_per_s": -1.26, "Vzz_1e21_V_per_m2": -10.5, "asymmetry": 0.91, "Vzz_axis": "at 27° to its shortest bond (to Si)"}, "Au3": {"isomer_shift_mm_per_s": null, "quadrupole_splitting_mm_per_s": 2.34, "Vzz_1e21_V_per_m2": 21.7, "asymmetry": 0.32, "Vzz_axis": "at 88° to its shortest bond (to Si)"}}}, "structure": {"cell": {"a": 15.911, "b": 4.327, "c": 7.572, "beta": 114.7}, "sites": [["La", "4i", 0.1521, 0, 0.0735], ["Au", "4i", 0.0411, 0, 0.3584], ["Au", "4i", 0.3174, 0, 0.5903], ["Au", "4i", 0.3836, 0, 0.2758], ["Si", "4i", 0.1866, 0, 0.6823], ["Si", "4i", 0.4863, 0, 0.8348]], "relaxed_in": "r²SCAN", "starting_structure": "a calculated one from the Alexandria database"}, "ground_state": {"method": "r²SCAN", "program": "dft", "energy_above_hull_meV_per_atom": 39, "magnetic_order": "none"}, "notes_on_the_results": {"notes": ["The parameters are for atoms at rest. Velocities are for the γ ray of 77.3 keV. The splitting has the sign of eQVzz, for the ground level's tabulated quadrupole moment Q of +547 mb (Stone, IAEA, INDC(NDS)-0833, 2021). A site's number counts its element's sites in the structure's order.", "At Au1 the isomer shift comes out as +2.12 mm/s.", "At Au2 the isomer shift comes out as +2.47 mm/s.", "At Au3 the isomer shift comes out as +3.40 mm/s.", "By Löwdin's projections in the DFT code, Au1's d orbitals hold 9.63 electrons, and dxy + dx²−y² − (dxz + dyz)/2 − dz² is −0.07, with z along the axis of Vzz; Au2's d orbitals hold 9.61 electrons, and dxy + dx²−y² − (dxz + dyz)/2 − dz² is +0.05, with z along the axis of Vzz; Au3's d orbitals hold 9.59 electrons, and dxy + dx²−y² − (dxz + dyz)/2 − dz² is −0.09, with z along the axis of Vzz. These counts move charge from anions to cations, so they compare only between sites with like neighbours, and to about 0.03 electron. A positive imbalance makes Vzz more positive, but uneven p orbitals, which aren't counted, often outweigh it.", "The isomer shift is against a source in Pt, from the density at the nucleus by a straight line that is fitted to the measured shifts of 12 sites. It misses those by nearly a fifth of their range, so the shift isn't given as a value."]}, "run_times": {"this_property": ["r²SCAN single point with electric field gradients (12 atoms, 972 k-points): 70 s on 16 vCPUs (Intel Xeon).", "r²SCAN single point with electric field gradients on a coarser k-mesh as a check (12 atoms, 384 k-points): 56 s on 4 vCPUs (Intel Xeon).", "r²SCAN single point (12 atoms, 384 k-points): 19 s on 16 vCPUs (AMD EPYC).", "Together these used 27 vCPU-minutes."]}}